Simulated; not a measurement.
{"material": "amorphous Si₇₀Ti₂₁Al₉ oxide", "nominal_atomic_percent": {"Al": 3.05, "O": 66.16, "Si": 23.69, "Ti": 7.11}, "how_its_cells_were_made": "The learned potential PET-MAD-S 1.6 cooled 6 melts of about 100 atoms (starting temperature 3700 to 4500 K) at 80 to 98 K/ps, with its pressure corrected to DFT's, to 45% of their starting temperature, and then to 300 K in a few ps. VASP, in r²SCAN+rVV10 without spin, then relaxed each glass's atoms and volume at 0 K. Springs kept the hot anions from pairing. So fast a quench leaves more disorder than a real glass has, and the composition may really crystallise or unmix.", "cells": 6, "density": {"method": "The volume that VASP's r²SCAN+rVV10 gave after the learned potential's quench.", "known_error": "It was 4% from the measured density (root mean square) in 45 oxide glasses and dense films.", "g_per_cm3": 2.47}, "thermal_conductivity": {"method": "Calculated by the harmonic theory of Allen and Feldman, in r²SCAN+rVV10 without spin, by our plane-wave PAW DFT code. That relaxed each cell's atoms again at its volume, to 0.003 eV/Å, and found its force constants by perturbation theory, at 500 eV and Γ. They were interpolated to 4×4×4 wavevectors, with the long-ranged forces of the Born charges. A mode's diffusivity sums its couplings to the others by the heat flux, and we gave that sum's delta function a Gaussian's standard deviation of 1.4 to 1.5 meV, which is four spacings of the lower half of the modes. The modes have Bose–Einstein statistics, and the structure is frozen at every temperature. Anharmonicity, the long free paths of sound waves, any electrons' heat and a film's interfaces are left out.", "known_error": "It usually reads low, and it failed its check on films. For about 55 bulk oxide glasses at room temperature, it gave a median 0.8 of the measured value, and 0.65 to 1.1 for eight in ten. About a quarter of those were measured as diffusivities, which we multiplied by our own heat capacities. For 19 oxide and nitride films the median was 0.8 too, but that range was 0.5 to 1.6, and it predicted the changes between one laboratory's films no better than assuming none. In–Zn and In–Ga–Zn oxides read 0.45 to 0.75, and no oxide of Hf or Zr could be checked. Other temperatures are nearly unchecked, and the cold values can be much lower still, as Si₃N₄'s was at 100 K.", "numerical_tests": "In tests on three to fourteen oxide cells each, other k-points, a higher cutoff or HSE06 moved the value at 300 K by under 2%. Twice the atoms moved Al₂O₃'s by 2%, and SiO₂'s by −1 ± 8%. VASP's force constants, with our own sum, agreed within 3% in two cells.", "at_300_k_w_per_m_k": 0.879, "its_standard_error_over_the_cells": 0.01, "by_cell_at_300_k_w_per_m_k": {"1": 0.858, "2": 0.825, "3": 0.897, "4": 0.868, "5": 0.905, "6": 0.924}, "thermal_diffusivity_at_300_k_mm2_per_s": 0.496, "by_temperature_w_per_m_k": {"100 K": 0.449, "150 K": 0.618, "200 K": 0.733, "250 K": 0.817, "300 K": 0.879, "400 K": 0.966, "500 K": 1.02, "600 K": 1.06}}, "minimum_thermal_conductivity": {"method": "Cahill and Pohl's formula, for comparison, with the speeds of sound from Voigt's averages of VASP's r²SCAN+rVV10 elastic constants. For those a learned potential proposed how the ions follow a strain.", "known_error": "For about 75 oxides and nitrides, the value at 300 K was a median 1.0 times the measured one, and 0.7 to 1.6 for eight in ten. Such cells' Young's moduli average about a fifth under the measured ones, so the speeds are probably a tenth low.", "longitudinal_and_transverse_speeds_km_per_s": [5.63, 3.37], "at_300_k_w_per_m_k": 1.0, "at_high_temperature_w_per_m_k": 1.2}, "thermodynamics": {"method": "Our harmonic sums over the same r²SCAN+rVV10 modes of our DFT code, at constant volume.", "known_error": "They weren't checked against measurements. They leave out anharmonicity, expansion, the glass transition and the configurational entropy.", "heat_capacity_j_per_g_k": {"100 K": 0.263, "150 K": 0.41, "200 K": 0.533, "250 K": 0.635, "300 K": 0.72, "400 K": 0.847, "500 K": 0.931, "600 K": 0.988}, "vibrational_entropy_at_300_k_j_per_k_and_mole_of_atoms": 15.0, "zero_point_energy_mev_per_atom": 97.6}, "vibrations": {"method": "Our sums over the same harmonic r²SCAN+rVV10 modes and Allen–Feldman diffusivities of our DFT code, with the cells pooled. A participation ratio is 1 where all atoms share a mode's energy equally.", "known_error": "They weren't checked against measurements. In four cells of various glasses, VASP's wavenumbers agreed within about 5 cm⁻¹ (root mean square). So small a cell describes the lowest band poorly, and overstates a localised mode's participation ratio.", "columns": ["per cent of the modes", "their mean diffusivity in mm²/s", "per cent of the conductivity at 300 K", "their mean participation ratio at Γ", "per cent of the infrared intensity at Γ, by the Born charges of every cell"], "by_wavenumber_per_cm": {"0 to 100": [6.4, 0.902, 18.7, 0.48, 0.1], "100 to 200": [12.5, 0.736, 28.6, 0.51, 0.5], "200 to 300": [12.9, 0.558, 20.9, 0.48, 1.6], "300 to 400": [13.6, 0.391, 13.8, 0.46, 5.7], "400 to 500": [10.9, 0.304, 7.5, 0.43, 10.1], "500 to 600": [6.0, 0.285, 3.2, 0.33, 4.4], "600 to 700": [6.1, 0.254, 2.4, 0.29, 4.9], "700 to 800": [7.0, 0.216, 1.9, 0.27, 8.1], "800 to 900": [5.9, 0.149, 0.9, 0.18, 13.2], "900 to 1000": [4.7, 0.175, 0.6, 0.14, 19.4], "1000 to 1100": [7.2, 0.21, 0.8, 0.2, 22.3], "1100 to 1200": [5.8, 0.274, 0.7, 0.17, 8.2], "1200 to 1300": [0.9, 0.199, 0.1, 0.07, 1.4]}}, "dielectric_response": {"method": "Perturbation theory in r²SCAN+rVV10 by our DFT code, on a shifted 2×2×2 mesh, with the ions' part from the harmonic modes at Γ. One soft mode can dominate that part in a cell, so these are medians over every cell.", "known_error": "These weren't themselves checked against measurements. In 356 oxide cells both constants were a median 2% above those of a method in VASP, whose static constant erred by about 25% against measured oxides. That one was 1.6 to 1.8 times too high for five of nine films with much La or Zr, and only 0.4 to 0.6 of the four highest measured constants, those of Nb₂O₅, SrTa₂O₆, LaLuO₃ and a bismuth borate.", "electronic_dielectric_constant": 2.55, "static_dielectric_constant": 5.44, "mean_born_charges_e": {"Al": 2.67, "O": -1.75, "Si": 3.38, "Ti": 3.84}}, "run_times": ["r²SCAN+rVV10 relaxation, perturbation theory with a field and Allen–Feldman sums in our DFT code, 6 runs (98 to 103 atoms): 450 to 517 s each on 16 vCPUs (AMD EPYC)."]}